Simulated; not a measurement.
{"formula": "Tb5Tl3", "space_group": "I4/mcm", "property": "Bader charges", "method": {"name": "r²SCAN, with Bader's analysis of the density", "program": "our DFT code", "known_error": "In our tests on ten compounds of lanthanides with 4f in the core, our DFT code's charge on the lanthanide was 0.03 to 0.08 e higher than VASP's, and no other element's differed by more."}, "notes": ["Sites are numbered by element in the order of the structure's list, and are given only where an element's atoms differ by 0.05 e or more.", "A Bader charge is not an oxidation state: in a salt it's usually smaller, and in an alloy it also counts how the atoms share the space.", "Our own script averages the atoms' charges, and gives any maximum of the density on a bond between two like atoms of a non-metal or metalloid to those atoms.", "Electrons between the atoms, as in an electride, count as an atom's unless the density has a maximum there.", "The values leave out spin–orbit coupling.", "The remaining notes are on the crystal's structure and ground state.", "Tb is calculated as trivalent, with its 4f electrons held in the core, so their moment and levels are left out. Its PAW file is pslibrary's, regenerated with an added f projector that was set by agreement with VASP.", "The ground state's values with spin–orbit coupling are our DFT code's without it, plus the changes that VASP finds in r²SCAN, since our DFT code can't add it with our PAW files that hold 4f electrons in the core."], "caution": "The crystal's structure or ground state is in some doubt; see the notes after the results.", "values": {"mean_charges_e": {"Tb": 1.25, "Tl": -2.04}, "charges_of_unlike_sites_e": {"Tb1": 1.41, "Tb2": 1.21, "Tl1": -2.33, "Tl2": -1.9}, "mean_basin_volumes_Å3": {"Tb": 22.6, "Tl": 39.5}, "electrons_outside_the_atoms_per_formula_unit": null}, "structure": {"cell": {"a": 8.06, "c": 14.33}, "sites": [["Tb", "4c", 0, 0, 0], ["Tb", "16l", 0.1621, 0.6621, 0.1507], ["Tl", "4a", 0, 0, 0.25], ["Tl", "8h", 0.3661, 0.8661, 0]], "relaxed_in": "r²SCAN", "starting_structure": "a calculated one from the Materials Project"}, "ground_state": {"method": "r²SCAN", "program": "our DFT code", "energy_above_hull_meV_per_atom": 34, "magnetic_order_without_4f_moments": "none"}, "notes_on_the_results": {"notes": ["The density has maxima away from the nuclei, whose electrons belong to no atom.", "Some maxima of the density away from the nuclei are so faint that a small change of the density could remove them, so we give no value for the electrons outside the atoms. Summed over a formula unit's atoms, the charges equal the number of those electrons, so the mean charges share that doubt.", "The remaining notes are on the crystal's structure and ground state.", "Another structure of this formula, one from the Materials Project in space group I4/mcm too but with its atoms arranged differently, lies 28 meV per atom below the crystal.", "Its lanthanide's own metal may have a lower magnetic order or stacking than we have counted, which could raise the energy above the hull slightly.", "In r²SCAN the crystal came out without moments, but a metal with much Tb can have a lower state with weak 5d moments, as the element has. Its formation energy, and any height above the hull, would then be slightly too high."]}, "run_times": {"this_property": ["Our DFT code, r²SCAN single point with Bader charges (16 atoms, 200 k-points): 50 s on 4 vCPUs (AMD EPYC)."]}}